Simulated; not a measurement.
{"formula": "Fe2Ni3Ga", "space_group": "P-3m1", "property": "magnetic ground state among collinear orders", "method": {"name": "r²SCAN", "program": "dft", "known_error": "On metals of V to Ni other than oxides and halides in our tests, it told rightly whether a magnet has a net moment or is an antiferromagnet in 82 of 96, made strong magnets' net moments 14% too large on average, and gave moments to 13 of 22 that have no magnetic order. Its competing phases and elements may have used any of our builds. Put on one zero, their energies agreed within 0.13 meV per atom in nine of ten, but about one magnetic run in fifty ended in another state."}, "notes": ["The moments are spins alone, and a site's is that within a sphere whose radius is about 0.4 of its atom's shortest bond.", "A label such as Fe1 counts that element's sites, in the structure's order.", "Moments that are too large can reverse the polarisation's sign, as they do in iron.", "r²SCAN puts the magnetic metals Cr, Fe and Co too low in energy beside many of their compounds, so one that has been made can seem unstable, most of all where that element is among its competing phases.", "In our tests r²SCAN made most magnetic metals' net moments too large, a few by over half. A weak moment can be several times too large, and even a large one may not be real."], "caution": "Some of these results are doubtful; see the notes after them.", "structure": {"cell": {"a": 4.029, "c": 9.907}, "sites": [["Fe", "1a", 0, 0, 0], ["Fe", "1b", 0, 0, 0.5], ["Fe", "2d", "1/3", "2/3", 0.1693], ["Ni", "2c", 0, 0, 0.2501], ["Ni", "2d", "1/3", "2/3", 0.4183], ["Ni", "2d", "1/3", "2/3", 0.9282], ["Ga", "2d", "1/3", "2/3", 0.6684]], "relaxed_in": "r²SCAN", "starting_structure": "a calculated one from the Alexandria database"}, "values": {"magnetic_order": "ferromagnetic", "kind_of_order_is_decided_in_this_method": true, "net_moment_μB_per_formula_unit": 7.57, "magnetisation_T": 1.27, "site_moments_μB": {"Fe1": 3.14, "Fe2": 3.03, "Fe3": 3.11, "Ni1": 0.5, "Ni2": 0.39, "Ni3": 0.75}, "spin_polarisation_at_fermi_level_percent": -61, "list_of_orders": [{"order": "parallel spins", "energy_meV_per_magnetic_atom": 0}, {"order": "spins opposed in none of the Fe1–Fe3 pairs at 2.87 Å and all of the Fe2–Fe3 pairs at 4.02 Å", "energy_meV_per_magnetic_atom": 19.8}, {"order": "spins opposed in 1/6 of the Fe1–Fe3 pairs at 2.87 Å and 1/3 of the Fe2–Fe3 pairs at 4.02 Å", "energy_meV_per_magnetic_atom": 33}, {"order": "spins opposed in all of the Fe1–Fe3 pairs at 2.87 Å and none of the Fe2–Fe3 pairs at 4.02 Å", "energy_meV_per_magnetic_atom": 67}]}, "ground_state": {"method": "r²SCAN", "program": "dft", "energy_above_hull_meV_per_atom": 69}, "notes_on_the_results": {"notes": ["By their coarse meshes of k-points, the list's energies can be several meV off.", "The polarisation is averaged over about 0.1 eV, and is negative since it favours the minority spin.", "This is the lowest state found from 14 collinear starts. The list's distances and energies, per magnetic atom, are from rougher runs with fewer k-points, on the structure relaxed from parallel spins. With the two compared states relaxed and with the full k-points, the best other state lies 10.5 meV per magnetic atom higher. The list leaves out further states, from +49 up. The atoms that count as magnetic here are all of the Fe and 1/3 of the Ni."]}}